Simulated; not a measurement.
{"formula": "Y5Zn2Ga", "space_group": "I4/mcm", "property": "electric field gradients and quadrupole couplings", "method": {"name": "r²SCAN", "program": "dft", "known_error": "In our tests on 74 crystals, none a known magnet or with a U, 83 quadrupole couplings lay typically 10% from the measured ones, but small ones can be far off, and in four salts with nearly degenerate d orbitals Fe's Mössbauer splittings were mostly 1.6 to 3 times too large."}, "notes": ["The gradients are for atoms at rest. Vzz is the tensor's principal value of largest size. A coupling is the size of eQVzz/h, for the isotope's tabulated quadrupole moment Q (Stone, IAEA, INDC(NDS)-0833, 2021). A site's number counts its element's sites in the structure's order.", "The gradients are those of the magnetic state, whose order, uneven filling of the orbitals or slight distortion can give a site a gradient or an asymmetry that the structure's symmetry forbids. Where it makes a site's atoms differ, the largest is given. An NQR line leaves out the hyperfine field of that order, which would split it."], "caution": "Some of these results are doubtful; see the notes after them.", "values": {"sites": {"Y1": {"Vzz_1e21_V_per_m2": 5.59, "asymmetry": 0.0}, "Y2": {"Vzz_1e21_V_per_m2": 1.18, "asymmetry": 0.5}, "Zn": {"Vzz_1e21_V_per_m2": -4.31, "asymmetry": 0.51, "isotope": "67Zn", "quadrupole_coupling_size_MHz": 12.7, "highest_NQR_line_MHz": 3.65}, "Ga": {"Vzz_1e21_V_per_m2": 3.77, "asymmetry": 0.0, "Vzz_axis": "along c", "isotope": "69Ga", "quadrupole_coupling_size_MHz": 15.6, "highest_NQR_line_MHz": 7.79}}}, "structure": {"cell": {"a": 7.414, "c": 14.965}, "sites": [["Y", "4c", 0, 0, 0], ["Y", "16l", 0.1695, 0.6695, 0.15], ["Zn", "8h", 0.3806, 0.8806, 0], ["Ga", "4a", 0, 0, 0.25]], "relaxed_in": "r²SCAN", "starting_structure": "a calculated one from the Alexandria database"}, "ground_state": {"method": "r²SCAN", "program": "dft", "energy_above_hull_meV_per_atom": 30, "magnetic_order": "ferromagnetic", "kind_of_order_is_decided_in_this_method": false}, "notes_on_the_results": {"notes": ["By Löwdin's projections, Ga's p orbital along the axis of Vzz holds 0.95 electrons, and the two across it 1.00 each on average. These counts move charge from anions to cations, so they compare only between sites with like neighbours, and to about 0.03 electron. In our tests an imbalance of under 0.2 electron followed the gradient poorly.", "At Y1, Y2 and Zn, a coarser mesh of k-points may change the gradient by up to a quarter, or by 0.04 × 10²¹ V/m² where it is small.", "The remaining notes are on the crystal's structure and ground state.", "DFT often gives a metal weak moments that the real one lacks, so this one's may not be real."]}, "run_times": {"this_property": ["r²SCAN single point with electric field gradients, 2 runs (16 atoms, spin-polarised): 42 s (245 k-points) and 75 s (432 k-points) on 16 vCPUs (AMD EPYC).", "r²SCAN single point (16 atoms, 245 k-points, spin-polarised): 56 s on 16 vCPUs (AMD EPYC).", "Together these used 46 vCPU-minutes."]}}